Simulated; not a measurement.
{"formula": "BiSbTeSe2", "space_group": "R3m", "property": "band gap", "method": {"name": "HSE06, without phonons or spin–orbit coupling, but for the values that name the coupling", "program": "dft", "known_error": "In our tests on 56 compounds of Tl, Pb or Bi, HSE06 without spin–orbit coupling missed the measured gap by 0.5 eV on average, and was usually too wide."}, "notes": ["The change that spin–orbit coupling makes to the gap is from HSE06 made self-consistent with it.", "The gap with the coupling is the one to compare with measurement.", "In our tests on 16 gaps under 4 eV, HSE06 with the coupling was 0.2 eV narrower than measured on average, and it can be 1 eV narrower in an ionic crystal."], "caution": "Some of these results are doubtful; see the notes after them.", "values": {"band_gap_eV": 0.73, "gap_type": "direct", "valence_top_at": "Γ", "conduction_bottom_at": "Γ", "least_direct_gap_eV": 0.73, "band_gap_with_spin_orbit_eV": 0.08, "least_direct_gap_with_spin_orbit_eV": 0.08}, "measured": ["Measured on BiSbTeSe2 (phase not stated): band gap 0.3 eV (single crystal, approximate, bulk gap of topological insulator).", "Measured on BiSbTeSe2 (alloy, R-3m): band gap 0.16 eV (300 K, onset of infrared transmittance).", "Measured on BiSbTeSe2 (tetradymite solid solution, R-3m): band gap 0.3 eV (77 K, scanning tunneling spectroscopy).", "Measured on BiSbTeSe2 (alloy, R-3m): band gap 0.26 eV (5 K, onset of infrared transmittance)."], "structure": {"cell": {"a": 4.174, "c": 29.811}, "sites": [["Bi", "3a", 0, 0, 0], ["Sb", "3a", 0, 0, 0.2084], ["Te", "3a", 0, 0, 0.817], ["Se", "3a", 0, 0, 0.3854], ["Se", "3a", 0, 0, 0.6035]], "relaxed_in": "r²SCAN+rVV10", "starting_structure": "a calculated one, made by putting other elements into a structure from the Materials Project or the Crystallography Open Database and relaxing it with the learned potential PET-OMat"}, "ground_state": {"method": "r²SCAN+rVV10", "program": "dft", "energy_above_hull_meV_per_atom": 0, "band_gap_eV": 0.58, "band_gap_with_spin_orbit_eV": 0.0, "magnetic_order": "none"}, "notes_on_the_results": {"notes": ["In so narrow a gap the coupling may have inverted the bands, which this calculation doesn't check."]}, "run_times": {"this_property": ["HSE06 single point with band energies (5 atoms, 100 k-points, bands at 7 k-points): 20 s on 16 vCPUs (AMD EPYC).", "HSE06+SOC single point with band energies, 4 runs (5 atoms, 100 k-points): from 3.7 min (bands at 1 k-point) to 5.2 min (bands at 19 k-points) on 16 vCPUs (AMD EPYC), summing to 19 min.", "Together these used 5.1 vCPU-hours."]}}